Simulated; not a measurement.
{"property": "adsorption energy", "adsorbate": "TiI4", "adsorbate_name": "titanium tetraiodide", "adsorbate_formula": "I4Ti", "surface": "bare C54-TiSi₂(001)", "series": ["Adsorption of compounds of Ti on bare C54-TiSi₂(001), changing the ligands", "Adsorption of the compounds MI4 on bare C54-TiSi₂(001), changing the central atom M", "Adsorption of TiI4 on bare silicides and aluminides, changing the compound"], "definition": "The energy of the slab with one adsorbate, less those of the relaxed clean slab and the free adsorbate, so that a negative one means binding. It has no zero-point, thermal or spin–orbit term.", "method": "Plane-wave PAW DFT, with a dipole correction and Gaussian smearing of 0.2 eV, extrapolated to none. r²SCAN+rVV10 relaxed the slabs at a cutoff of 570 eV with a shifted 2×2 mesh, and their energies are single points with a Γ-centred 3×3 mesh. rev-vdW-DF2, vdW-DF2 and optB88-vdW each relaxed the lowest structure and its references again, with no search of its own (so a looser form may be lower in it) and with the slab scaled to its own lattice, at 510 eV (570 for vdW-DF2 and optB88-vdW). The free adsorbate is in a box, at Γ with 0.01 eV of smearing. The DFT code's cutoffs are the middle of a smooth edge, and its single points have its search for lower electronic states. The slab's runs have no spin, and that with the adsorbate was tested for a magnetic state.", "slab": "The slab was cut from the bulk crystal, with 4 atomic layers. The lowest 2 are held at the bulk's places. Its cell has 32 Ti and 64 Si, and one adsorbate on one side, which is 0.64 per nm².", "search": "The learned potential PET-MAD with D3 and another learned potential proposed poses from 208 starts and 48 further moves. DFT took a few steps in 3 trials, and went on to relax 1. The search was for the whole molecule, and didn't look for its reactions, whose products may lie much lower. Starts were put in contact, so a barrier may lie between the gas and a structure here.", "known_errors": "This sort of face wasn't checked against measurements. On others r²SCAN+rVV10 mostly bound small adsorbates too strongly, with mean errors of 23% for atoms, radicals and CO on bare metals, 31% for other molecules there and 41% on bare conducting compounds. Against the RPA on its own structures, on Cu, Ru, Mo and TiN, r²SCAN+rVV10 bound molecules more strongly by 0.42 eV on average (44%, in 38 cases), and atoms and radicals by 0.45 eV (12%, in 17). rev-vdW-DF2 did so by 21% and 13%. In 70 random cases, two searches that were at least as thorough as this one differed by over 0.05 eV in five (by up to 1.2 eV, or about 50%), and in a sixth only one of them found a minimum with the molecule whole. So a lower structure is missed in a few per cent or more. In 25 cases, 1.3 to 2 times the area moved the energy by 0.02 eV on average (1%), and 0.19 at most. On ten metallic faces two more held layers moved CO's and O's energies by 0.06 eV on average (2%), and by 0.13 at most.", "notes": ["This four-layer slab takes a slight (2×1) distortion, which is calculated and not a measured one.", "The energies here count from a higher, metastable form."], "doubts": ["Some of these results are doubtful; see the notes after them."], "adsorption_energy_eV": {"r²SCAN+rVV10": -5.4, "rev-vdW-DF2": -5.18, "vdW-DF2": null, "optB88-vdW": -5.12}, "why_null": {"vdW-DF2": "The slab doesn't keep its form in that functional, where atoms of the clean one moved by up to 1.0 Å."}, "agreement": "The 3 functionals agree on the sign. They span 0.28 eV, or 5% of r²SCAN+rVV10's value.", "in_r²SCAN+rVV10": {"geometry": {"about": "A bond here is a distance within 0.4 Å of the sum of two covalent radii, or 0.3 Å with H.", "binding": "Its Ti is bonded to 2 Si and 2 Ti of the surface; 4 of its I are each bonded to 1 Ti of the surface.", "bonds_to_the_surface": {"adsorbate Ti (which had bonds to 4 I) to surface Si": {"ang": [2.49, 2.49], "bond_index_ICOBI": [0.64, 0.64]}, "adsorbate I (which had bonds to 1 Ti) to surface Ti": {"ang": [2.8, 2.8, 2.9, 2.9], "bond_index_ICOBI": [0.47, 0.47, 0.43, 0.43]}, "adsorbate Ti (which had bonds to 4 I) to surface Ti": {"ang": [3.15, 3.15], "bond_index_ICOBI": [0.31, 0.3]}}, "height_of_its_lowest_Ti_over_the_outermost_Si_and_Ti_ang": 2.14, "its_most_changed_bonds_free_and_adsorbed_ang": {"I–Ti": [[2.542, 3.063], [2.542, 3.062], [2.542, 2.733], [2.542, 2.733]]}, "largest_move_in_the_slab_but_for_H_ang": {"Si": 0.36}, "shortest_distance_to_its_periodic_images_ang": 6.98}, "parts_of_the_energy_eV": {"straining_the_slab": 0.43, "straining_the_adsorbate": 3.51, "joining_the_two_in_those_shapes": -9.34}, "rVV10's_term_within_the_whole_eV": -0.86, "bader_charges_e": {"net_on_the_adsorbate's_atoms": -0.94, "at_its_closest_bonds_before_and_after": {"surface Si": [-0.66, -0.63], "adsorbate I (which had bonds to 1 Ti)": [-0.42, -0.58], "adsorbate Ti (which had bonds to 4 I)": [1.68, 1.33], "surface Ti": [1.23, 1.3]}}, "dipole_of_the_free_adsorbate_debye": 0.01, "work_function_clean_and_covered_eV": [3.84, 4.28], "d_band_centre_of_the_clean_site_from_the_fermi_level_eV": {"Ti": 0.97}, "vibrations": {"about": "Harmonic and unscaled. The slab is fixed but for atoms bonded to the adsorbate (unless 6.5 or more times as heavy as their partner), so some modes are partly the slab's. The zero-point change is with all of it fixed. The adsorbed list has only modes with over 12% of their kinetic energy on the adsorbate, so it may lack the Si–Ti and I–Ti stretching against the surface, in which mostly the slab's lighter atom moves. Modes against the surface are rough, and those under 100 cm⁻¹ aren't listed.", "free_per_cm": [330, 329, 329, 162], "adsorbed_per_cm": [417, 277, 244, 228, 220, 216, 156, 128, 111], "change_of_zero_point_energy_on_adsorption_eV": 0.01}, "structure": {"about": "In Å, from the slab's nearest atom, with z along the outward normal.", "cell_ang": [[12.547, 0.0, 0.0], [-1.763, 12.492, 0.0], [0.0, 0.0, 27.0]], "adsorbate": ["Ti 1.30 -0.20 2.11", "I 4.19 -1.03 2.71", "I -1.58 0.64 2.71", "I 0.60 -2.74 2.83", "I 2.01 2.35 2.83"], "nearest_atoms_of_the_slab": ["Si 0.00 0.00 0.00", "Si 2.61 -0.40 0.00", "Ti 0.81 -2.52 0.04", "Ti 1.79 2.12 0.04", "Ti -2.75 0.61 0.06", "Ti 5.36 -1.01 0.06", "Si -1.01 2.82 -0.10", "Si 3.61 -3.22 -0.10", "Si -1.91 -1.83 -0.10", "Si 4.52 1.44 -0.11", "Si 0.95 4.65 -0.04", "Si 1.66 -5.04 -0.04", "Si 3.50 4.42 -0.08", "Si -0.89 -4.81 -0.08"]}}, "as_the_other_functionals_relaxed_it": {"rev-vdW-DF2": {"lattice_longer_by_percent": 0.6, "bond_from_its_Ti_to_Si_ang": 2.5}, "optB88-vdW": {"lattice_longer_by_percent": 1.0, "binding": "Its Ti is bonded to 2 Si and 2 Ti of the surface; 4 of its I are each bonded to 1 Ti of the surface. Within the slab 2 Si–Si bonds opened.", "bond_from_its_Ti_to_Si_ang": 2.5}}, "orbital_levels_from_the_vacuum_eV": {"about": "An empty level within 1.2 eV of the vacuum is left out.", "r²SCAN+rVV10": {"free_adsorbate": {"highest_filled": -7.0, "lowest_empty": -4.37}}}, "notes_on_the_results": {"doubts": ["It counts as whole, but has 2 I–Ti bonds stretched by over 18%, and so has gone part of the way to a reaction."]}, "runs_below": "They are those on the slab with its adsorbate, and any that ran out of memory. The references' had like inputs, and are left out with their warnings. The first steps were stopped after six on purpose, which the DFT code can call a failure.", "run_times": ["relaxations with a learned potential, and not DFT (101 atoms): 27 s on one shared H100.", "search for poses with the learned potential PET-MAD-S 1.6.0 and D3 (101 atoms): 1,488 s on 16 vCPUs (AMD EPYC).", "r²SCAN+rVV10 first steps from several poses in the DFT code (101 atoms): 901 s on 8 vCPUs (AMD EPYC).", "r²SCAN+rVV10 relaxation (101 atoms): 232 s on 8 vCPUs (AMD EPYC).", "r²SCAN+rVV10 forces at displaced structures, for vibrations, in the DFT code (101 atoms): 5,110 s on 8 vCPUs (AMD EPYC).", "r²SCAN+rVV10 single point (101 atoms): 902 s on 32 vCPUs (AMD EPYC).", "rev-vdW-DF2 relaxation (101 atoms): 338 s on 8 vCPUs (AMD EPYC).", "rev-vdW-DF2 single point (101 atoms): 85 s on 16 vCPUs (AMD EPYC).", "vdW-DF2 relaxation (101 atoms): 782 s on 8 vCPUs (AMD EPYC).", "vdW-DF2 single point (101 atoms): 105 s on 16 vCPUs (AMD EPYC).", "optB88-vdW relaxation (101 atoms): 309 s on 8 vCPUs (AMD EPYC).", "optB88-vdW single point (101 atoms): 87 s on 16 vCPUs (AMD EPYC)."]}